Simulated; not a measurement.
{"formula": "Ni2Rh4IrPt", "space_group": "P4/mmm", "property": "relaxed structure and formation energy", "method": {"name": "r²SCAN", "program": "dft", "known_error": "On magnetic metals in our tests, it missed measured formation enthalpies by 0.08 eV per atom and volumes by 2% on average. Its competing phases and elements may have used any of our builds. Put on one zero, their energies agreed within 0.13 meV per atom in nine of ten, but about one magnetic run in fifty ended in another state."}, "notes": ["A learned potential took the relaxation's first steps, and DFT finished it. No distortion of lower symmetry was looked for, except any that an order of spins or orbitals brings, so the crystal may be unstable against one.", "The values with spin–orbit coupling rest on a further run, with no atom moved and the spins started along c. All the others leave it out.", "The hull is built from a list of measured and predicted phases of these elements, in the same method. Most of those were relaxed by a learned potential and then loosely by DFT, which in a few left the potential's cell as it was.", "In our tests the cohesive energies of 22 transition metals missed by 0.4 eV per atom on average, and a compound carries its elements' errors in proportion.", "The states at the Fermi level are averaged over about 0.1 eV.", "A label such as Ni1 counts that element's sites, in the structure's order.", "The formation energy is relative to ferromagnetic fcc Ni, fcc Rh, fcc Ir and fcc Pt.", "Our list of phases has no other structure of this formula, so none was compared.", "r²SCAN can give a metal moments that are too large, or that the real one lacks, and can choose the wrong order."], "values": {"formation_energy_eV_per_atom": -0.015, "energy_above_hull_meV_per_atom": 35, "cohesive_energy_eV_per_atom": 5.5, "band_gap_eV": 0.0, "states_at_fermi_level_per_eV_per_atom": 1.21, "unenhanced_sommerfeld_coefficient_mJ_per_K2_per_mol_of_atoms": 2.85, "density_g_per_cm3": 14.26, "volume_Å3_per_atom": 13.34, "magnetic_order": "ferromagnetic", "kind_of_order_is_decided_in_this_method": true, "net_moment_μB_per_formula_unit": 3.96, "formation_energy_with_spin_orbit_eV_per_atom": -0.019, "band_gap_with_spin_orbit_eV": 0.0, "states_at_fermi_level_with_spin_orbit_per_eV_per_atom": 1.2, "dimensions_of_bonding": 3, "is_polar": false, "nearest_neighbours_Å": {"Ni–Rh": 2.64, "Rh–Ir": 2.64, "Ni–Pt": 2.66}, "neighbours": {"Ni1": "4 Pt at 2.66 Å and 8 Rh at 2.69 Å [cuboctahedron]", "Ni2": "8 Rh at 2.64 Å and 4 Ir at 2.66 Å [cuboctahedron]", "Rh": "4 Ni (2 at 2.64 and 2 at 2.69 Å), 2 Ir at 2.64 Å, 4 Rh at 2.66 Å and 2 Pt at 2.69 Å [cuboctahedron]", "Ir": "8 Rh at 2.64 Å and 4 Ni at 2.66 Å [cuboctahedron]", "Pt": "4 Ni at 2.66 Å and 8 Rh at 2.69 Å [cuboctahedron]"}, "shortest_distances_of_other_pairs_Å": {"Ni–Ni": 3.76, "Ir–Ir": 3.76, "Pt–Pt": 3.76}, "lowest_mixture_of_other_formulas": [{"formula": "Rh4Ir", "space_group": "I4/m", "share_of_atoms": 0.625, "formation_energy_eV_per_atom": -0.018, "structure_is_from": "Alexandria"}, {"formula": "Ni3Pt", "space_group": "Pm-3m", "share_of_atoms": 0.25, "formation_energy_eV_per_atom": -0.09, "structure_is_from": "the Materials Project"}, {"formula": "NiPt", "space_group": "P4/mmm", "share_of_atoms": 0.125, "formation_energy_eV_per_atom": -0.132, "structure_is_from": "the Materials Project"}], "energy_above_that_mixture_meV_per_atom": 35}, "structure": {"cell": {"a": 3.757, "c": 7.561}, "sites": [["Ni", "1a", 0, 0, 0], ["Ni", "1d", 0.5, 0.5, 0.5], ["Rh", "4i", 0, 0.5, 0.255], ["Ir", "1b", 0, 0, 0.5], ["Pt", "1c", 0.5, 0.5, 0]], "relaxed_in": "r²SCAN", "before_relaxation": {"source": "a calculated one from the Alexandria database", "space_group": "P4/mmm", "cell": {"a": 3.795, "c": 7.613}, "sites": [["Ni", "1a", 0, 0, 0], ["Ni", "1d", 0.5, 0.5, 0.5], ["Rh", "4i", 0, 0.5, 0.2533], ["Ir", "1b", 0, 0, 0.5], ["Pt", "1c", 0.5, 0.5, 0]]}}, "run_times": {"relaxation_and_ground_state": ["The learned potential PET-OMat, first guess at the structure, which DFT may not use (8 atoms): 9 s on 4 vCPUs (AMD EPYC).", "r²SCAN single point, 11 runs (8 atoms): from 11 s (432 k-points, light settings) to 35 s (800 k-points, spin-polarised) on 4 vCPUs (AMD EPYC), summing to 3.7 min.", "r²SCAN single point, 7 runs (16 atoms, spin-polarised): from 16 s (216 k-points, light settings) to 50 s (400 k-points) on 16 vCPUs (AMD EPYC), summing to 3.7 min.", "r²SCAN relaxation, 2 runs (spin-polarised): 13 s (8 atoms, 384 k-points, 4 steps) and 39 s (16 atoms, 192 k-points, 5 steps) on 16 vCPUs (AMD EPYC).", "r²SCAN single point, 2 runs (8 atoms, 432 k-points, spin-polarised, light settings): 5.2 to 6.0 min each on 4 vCPUs (AMD EPYC).", "r²SCAN single point with band energies (8 atoms, 800 k-points, bands at 205 k-points, spin-polarised): 14 s on 16 vCPUs (AMD EPYC).", "r²SCAN single point with density of states (8 atoms, 216 k-points, 1,728-point k-mesh for the density of states, spin-polarised): 14 s on 16 vCPUs (AMD EPYC).", "r²SCAN+SOC single point with density of states (8 atoms, 216 k-points, 1,728-point k-mesh for the density of states): 34 s on 16 vCPUs (AMD EPYC).", "Together these used 2.5 vCPU-hours."]}}